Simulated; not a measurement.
{"formula": "KPt2F11", "space_group": "Ibam", "property": "magnetic ordering temperature, exchange couplings and magnons", "method": {"name": "r²SCAN fit to collinear orders' energies, with a classical Monte Carlo", "program": "The DFT code and UppASD 6.0.2", "known_error": "On insulators in our tests, it came within a quarter of the measured ordering temperature for 8 of 17, and was mostly too high."}, "notes": ["These values belong to the calculated collinear order, which may well not be the real one, and another order would have others.", "The couplings are from the energies of collinear orders, with the relaxed crystal held. 13 runs were made, in cells of up to 56 atoms. The k-meshes have 24 to 45 points.", "The Curie–Weiss temperature is much rougher than an ordering temperature, and can have the wrong sign where couplings compete.", "A coupling's neighbours are the number of such pairs that an atom of its first site has, on average.", "With the same couplings, quantum spins S would have mean-field and Curie–Weiss temperatures (S + 1)/S times as large as these classical ones.", "The values leave out spin–orbit coupling.", "The remaining notes are on the crystal's structure and ground state.", "The ground state's two gaps alone don't show whether spin–orbit coupling has inverted the bands.", "The magnetic orders were compared without spin–orbit coupling, which is strong on Pt, and can change which is lowest.", "r²SCAN can choose the wrong magnetic order, or give one to a crystal that really has none."], "caution": "The crystal's structure or ground state is in some doubt; see the notes after the results.", "values": {"curie_temperature_K": 5.9, "mean_field_temperature_K": 10, "curie_weiss_temperature_K": 10, "model_keeps_the_order": true, "magnon_bandwidth_meV": 13, "spin_wave_stiffness_meV_Å2": 15, "exchange_stiffness_pJ_per_m": 0.05, "mean_spins_with_what_they_induce_μB": {"Pt": 1.0}, "chief_couplings": [{"pair": "Pt–Pt", "distance_Å": 4.05, "neighbours": 1, "J_meV": -0.68}, {"pair": "Pt–Pt", "distance_Å": 4.96, "neighbours": 2, "J_meV": 0.8}, {"pair": "Pt–Pt", "distance_Å": 5.11, "neighbours": 2, "J_meV": 0.61}, {"pair": "Pt–Pt", "distance_Å": 6.09, "neighbours": 2, "J_meV": 0.11}, {"pair": "Pt–Pt", "distance_Å": 6.21, "neighbours": 2, "J_meV": 0.11}, {"pair": "Pt–Pt", "distance_Å": 7.04, "neighbours": 1, "J_meV": 0.05}]}, "structure": {"cell": {"a": 9.288, "b": 9.483, "c": 10.887}, "sites": [["K", "4a", 0, 0, 0.25], ["Pt", "8j", 0.1468, 0.3424, 0], ["F", "4d", 0.5, 0, 0], ["F", "8j", 0.2184, 0.6957, 0], ["F", "16k", 0.0425, 0.247, 0.1221], ["F", "16k", 0.2471, 0.0637, 0.3778]], "relaxed_in": "r²SCAN", "starting_structure": "a calculated one from the Alexandria database"}, "ground_state": {"method": "r²SCAN", "program": "dft", "energy_above_hull_meV_per_atom": 16, "magnetic_order": "ferromagnetic", "kind_of_order_is_decided_in_this_method": false}, "notes_on_the_results": {"notes": ["They are fitted to E = −Σ J e·e over pairs of unit vectors, so a positive J favours parallel spins. There are 7 couplings, out to 7.0 Å, which take in those of longer bonds. Of the couplings, 1 is too small to tell from none, and taken as none. The fit misses the energies by 0.01 meV per spin, where those energies span 3.3 meV per spin.", "All of one atom's couplings add up to: Pt +2.61 meV.", "In the model this order is stable against every small turn, so no spiral, canting or other order lies lower.", "The magnons are from linear spin-wave theory without anisotropy. Their stiffness is the geometric mean of three principal values that run from 13 to 21 meV Å².", "The remaining notes are on the crystal's structure and ground state.", "The magnetic order is undecided, since the lowest states are too close to rank with confidence.", "Without a U, the gap in r²SCAN of a compound with moments on an open d shell can be several times too narrow."]}, "run_times": {"this_property": ["r²SCAN single point, 13 runs (spin-polarised): from 11 s to 44 s (both of those: 28 atoms, 45 k-points) on 16 vCPUs, summing to 3.9 min.", "UppASD, classical Heisenberg Monte Carlo temperature scan with the model's ground state and spin waves (4 spins and 20 couplings per cell, supercells of some thousands of spins): 15 s on 16 vCPUs (Intel Xeon).", "Together these used 67 vCPU-minutes."]}}